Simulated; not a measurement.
{"title": "Cl* + H* → HCl(g), at the two atoms of one dimer (Ge–Cl and Ge–H) on otherwise H-covered Si₀.₅Ge₀.₅(001)-2×1, strained to the lattice of Si (−2.0%)", "sort": "recombinative desorption", "process": "epitaxy on Si₀.₅Ge₀.₅ from the vapour, or its doping, pretreatment or contamination", "equation": "Cl* + H* → HCl(g)", "surface": "H-covered Si₀.₅Ge₀.₅(001)-2×1, strained to the lattice of Si (−2.0%): rows of dimers, eight to a cell. Each dangling bond bears H, except at the reacting site. The site is the two atoms of one dimer (Ge and Ge), of which the first bears Cl and the second H. In the equation, * marks a group on the surface.", "series": [{"series": "recombinative desorption, as the crystal changes (reaction: Cl* + H* → HCl(g); face: (001)-2×1; cover of the other sites: H; strain: that of growth on Si; at the two atoms of one dimer (Ge–Cl and Ge–H))", "what_changes": "the crystal", "here": "Si₀.₅Ge₀.₅"}, {"series": "recombinative desorption, as the site's atoms change (reaction: Cl* + H* → HCl(g); crystal: Si₀.₅Ge₀.₅; face: (001)-2×1; cover of the other sites: H; site: the two atoms of one dimer; strain: that of growth on Si)", "what_changes": "the site's atoms", "here": "at the two atoms of one dimer (Ge–Cl and Ge–H)"}, {"series": "recombinative desorption, as the reaction changes (crystal: Si₀.₅Ge₀.₅; face: (001)-2×1; cover of the other sites: H; site: the two atoms of one dimer; site's atoms: Ge and Ge; strain: that of growth on Si)", "what_changes": "the reaction", "here": "Cl* + H* → HCl(g), at the two atoms of one dimer (Ge–Cl and Ge–H)"}, {"series": "recombinative desorption, as the cover of the other sites changes (reaction: Cl* + H* → HCl(g); crystal: Si₀.₅Ge₀.₅; face: (001)-2×1; strain: that of growth on Si; at the two atoms of one dimer (Ge–Cl and Ge–H))", "what_changes": "the cover of the other sites", "here": "H"}, {"series": "recombinative desorption, as the site changes (reaction: Cl* + H* → HCl(g); crystal: Si₀.₅Ge₀.₅; face: (001)-2×1; cover of the other sites: H; site's atoms: Ge and Ge; strain: that of growth on Si)", "what_changes": "the site", "here": "at the two atoms of one dimer (Ge–Cl and Ge–H)"}], "method": {"slab": "The slab has 7 atomic layers, and was built, before its strain, at the weighted mean of the r²SCAN+rVV10 lattice constants of Si and Ge. Its atoms are in one fixed random arrangement, apart from the site's, and other arrangements would give other values. Its lowest two layers are held, as is the underside's ending of H. The top's reconstruction and cover were chosen, and weren't tested against others. For this record DFT relaxed all but the 64 held atoms of the slab's 160 (Ge₅₇Si₅₅H₄₇Cl), in a periodic cell of 15.37 by 15.37 Å at 90° (2.36 nm²) that is 25 Å high.", "dft": "Plane-wave PAW DFT in our DFT code, with a cutoff of 510 eV (around which the plane waves fade out), the single k-point (0.25, 0.25), Gaussian smearing of 0.02 eV and a dipole correction. Each gas is one molecule in a box, at the same cutoff. Structures were converged on r²SCAN+rVV10's own forces, to 0.03 eV/Å unless a doubt says otherwise, by our optimiser, in which a learned potential only chooses the next point. Each energy is then a single point with a search for lower electronic states, magnetic ones included. The values in HSE06-D3(BJ), rev-vdW-DF2 and RPBE are such single points on r²SCAN+rVV10's structures, and not those methods' own minima or saddles. RPBE has no dispersion term, so can put a state that dispersion binds, as it does a large adsorbed molecule, far too high.", "search": "Paths were searched with the potential PET-MAD (PET-MAD-S 1.6, learned from r²SCAN without spin), with D3(BJ) added. From 3 choices of reacting atoms it relaxed 189 poses with the bonds half made, tried to climb from 3 of them to saddles, and drove the bonds from 20 other starts, and found 23 paths, repeats included. One of the lowest paths was then tried in DFT. Each saddle has a negative curvature in DFT, and was followed down on both sides. A lower path, or another reaction altogether, may exist.", "clusters": "A value “on a cluster” is the slab's in HSE06-D3(BJ), plus the named method's less HSE06-D3(BJ)'s on H13ClGe6Si3, which is cut from each structure around the reacting atoms, with H on its 12 cut bonds. A gas is its own cluster. Those runs are our DFT code's, all-electron and scalar-relativistic, with the functionals in x2c-TZVPPall with added diffuse functions, and with no counterpoise correction. Whatever the cluster leaves out, such as most of a molecule's binding by dispersion, stays the hybrid's. As a test of the cut, the change from r²SCAN+rVV10 to HSE06-D3(BJ) in the barrier differs by 0.01 eV between cluster and slab, or 1% of that value.", "zero_point_terms": "They are harmonic, from the vibrations of 8 atoms at and around the reacting bonds, with all the others held. Each is for r²SCAN+rVV10's own states, and needn't suit a method whose value is between others."}, "known_errors": ["This sort of step missed our check against measurements. Against 6 measured barriers to the desorption of H₂ from Si, Ge and diamond, and of HCl and HBr from Ge, with zero-point terms added and the lowest of our mechanisms for each, r²SCAN+rVV10 was off by 0.33 eV on average (15% of their mean size), and too high in 4. On the same structures the error was 0.34 eV (15%) in HSE06-D3(BJ), 0.43 eV (19%) in rev-vdW-DF2, 0.49 eV (21%) in RPBE. Of 8 differences over 0.3 eV between those cases, r²SCAN+rVV10 had the right sign in 8, and was off by 0.63 eV (39%) on average. Most of the references rest on desorption peaks with an assumed prefactor, and are uncertain by about 15%. The largest misses, on diamond, are each for one mechanism. ", "In 94 random steps of this kind, a second search with two to four times the tries found a path more than 0.1 eV lower, or one with no barrier, in 6, where barriers averaged 1.0 eV. Six slower ones hadn't ended, and neither search can find a mechanism that wasn't among its routes.", "On our structures, mostly of non-metals, VASP's single points repeated 133 of r²SCAN+rVV10's barriers to 0.008 eV on average (1% of their mean size), and 159 reaction energies to 0.012 eV (1%). A finer k-mesh moved such values by under 0.01 eV on average (under 1%), and by 0.17 eV at most.", "Energies are electronic ones, extrapolated to no smearing, with no zero-point, thermal or entropy terms and no spin–orbit coupling. They hold for this slab and coverage, and the slab's size wasn't varied for this case."], "reacting_bonds": {"site_and_mechanism": "the two groups join and leave", "bonds_to_form": ["Cl160–H159"], "bonds_to_break": ["Ge12–H159"], "pairs_that_the_search_drew_together": ["Ge11–H159"], "bonds_free_to_break_or_stay": ["Ge11–Cl160"]}, "outcome": "One saddle was found on the path. The path's largest rise is from the surface before the step to the products apart.", "values": [{"quantity": "barrier", "definition": "The energy of the saddle less that of the surface before the step.", "eV": {"r²SCAN+rVV10": 1.82, "HSE06-D3(BJ)": 1.82, "rev-vdW-DF2": 1.53, "RPBE": 1.55, "ωB97M-V on a cluster": 1.99}, "agreement": "The slab's 3 methods with dispersion span 0.29 eV, or 16% of r²SCAN+rVV10's value.", "zero_point_term_to_add_eV": {"r²SCAN+rVV10": -0.06}}, {"quantity": "reverse barrier", "definition": "The energy of the saddle less that of the path's end.", "eV": {"r²SCAN+rVV10": 0.01, "HSE06-D3(BJ)": 0.05, "rev-vdW-DF2": 0.05, "RPBE": 0.09, "ωB97M-V on a cluster": 0.14}, "agreement": "The slab's 3 methods with dispersion span 0.04 eV.", "zero_point_term_to_add_eV": {"r²SCAN+rVV10": -0.03}}, {"quantity": "largest rise", "definition": "Each method's own largest rise from one state to a later one, between the reactants and the products, among the states that it calculated. In r²SCAN+rVV10 it's from the surface before the step to the products apart.", "eV": {"r²SCAN+rVV10": 2.11, "HSE06-D3(BJ)": 2.08, "rev-vdW-DF2": 1.72, "RPBE": 1.55, "ωB97M-V on a cluster": 2.15}, "agreement": "The slab's 3 methods with dispersion span 0.39 eV, or 18% of r²SCAN+rVV10's value.", "zero_point_term_to_add_eV": {"r²SCAN+rVV10": -0.06}}, {"quantity": "reaction energy", "definition": "The energy of the products apart less that of the surface before the step. It's negative where the step releases energy. The surface after is the lowest of 3 relaxed forms.", "eV": {"r²SCAN+rVV10": 2.11, "HSE06-D3(BJ)": 2.08, "rev-vdW-DF2": 1.72, "RPBE": 1.41, "ωB97M-V on a cluster": 2.15}, "agreement": "The slab's 3 methods with dispersion agree on the sign, and span 0.39 eV, or 18% of r²SCAN+rVV10's value. RPBE, without dispersion, has the same sign as r²SCAN+rVV10.", "zero_point_term_to_add_eV": {"r²SCAN+rVV10": -0.06}}, {"quantity": "reaction energy before anything leaves", "definition": "The energy of the path's end less that of the surface before the step.", "eV": {"r²SCAN+rVV10": 1.81, "HSE06-D3(BJ)": 1.77, "rev-vdW-DF2": 1.48, "RPBE": 1.46, "ωB97M-V on a cluster": 1.85}, "agreement": "The slab's 3 methods with dispersion agree on the sign, and span 0.33 eV, or 18% of r²SCAN+rVV10's value. RPBE, without dispersion, has the same sign as r²SCAN+rVV10.", "zero_point_term_to_add_eV": {"r²SCAN+rVV10": -0.03}}, {"quantity": "desorption energy of what leaves", "definition": "The energy of the products apart less that of the path's end. It includes the surface's relaxation afterwards, and no barrier to it was searched for.", "eV": {"r²SCAN+rVV10": 0.29, "HSE06-D3(BJ)": 0.31, "rev-vdW-DF2": 0.24, "RPBE": -0.05, "ωB97M-V on a cluster": 0.3}, "agreement": "The slab's 3 methods with dispersion agree on the sign, and span 0.07 eV, or 24% of r²SCAN+rVV10's value. RPBE, without dispersion, has the opposite sign to r²SCAN+rVV10.", "zero_point_term_to_add_eV": {"r²SCAN+rVV10": -0.03}}], "rate_constants": {"about": "log₁₀ of rates in s⁻¹ over one saddle at one site, by harmonic transition-state theory. Each takes its method's energies, and r²SCAN+rVV10's quantum vibrations of the atoms that the zero-point terms cover, with those under 50 cm⁻¹ raised to that. The spread is that of the methods with dispersion. It isn't the whole error, since tunnelling, other paths, anharmonic motion and the other atoms' entropy are left out. None is given where a barrier is too low for the theory, or from a molecule that the method binds by under 3kT. They haven't been checked against measurements, and aren't rates of growth or etching.", "tables": [{"of": "From the surface before the step over the saddle. The products lie above this saddle, so the whole step can be far slower.", "rates": [{"celsius": 400, "log10_per_second": {"r²SCAN+rVV10": -0.1, "HSE06-D3(BJ)": -0.1, "rev-vdW-DF2": 2.1, "RPBE": 1.9, "ωB97M-V on a cluster": -1.4}, "spread_in_decades": 3.5}, {"celsius": 600, "log10_per_second": {"r²SCAN+rVV10": 2.9, "HSE06-D3(BJ)": 3.0, "rev-vdW-DF2": 4.6, "RPBE": 4.5, "ωB97M-V on a cluster": 2.0}, "spread_in_decades": 2.6}, {"celsius": 800, "log10_per_second": {"r²SCAN+rVV10": 4.9, "HSE06-D3(BJ)": 4.9, "rev-vdW-DF2": 6.2, "RPBE": 6.1, "ωB97M-V on a cluster": 4.1}, "spread_in_decades": 2.1}, {"celsius": 1000, "log10_per_second": {"r²SCAN+rVV10": 6.2, "HSE06-D3(BJ)": 6.2, "rev-vdW-DF2": 7.4, "RPBE": 7.3, "ωB97M-V on a cluster": 5.5}, "spread_in_decades": 1.9}]}, {"of": "Backwards from the path's end over the saddle. The molecule can desorb instead, so this doesn't rank gases by how readily they react.", "rates": [{"celsius": 400, "log10_per_second": {"r²SCAN+rVV10": null, "HSE06-D3(BJ)": null, "rev-vdW-DF2": null, "RPBE": null, "ωB97M-V on a cluster": 11.1}}, {"celsius": 600, "log10_per_second": {"r²SCAN+rVV10": null, "HSE06-D3(BJ)": null, "rev-vdW-DF2": null, "RPBE": null, "ωB97M-V on a cluster": 11.2}}]}]}, "states": {"about": "All of these are r²SCAN+rVV10's, unless a key names another method. An atom's number is its place in the cell, and a bonded neighbour is any atom within about 1.3 times the sum of the covalent radii, which at a saddle can be a mere contact. Energies count from the surface before the step, with any arriving gas far away. An imaginary wavenumber is from DFT's curvature along a direction that the optimiser's model gave, so its size is a lower limit. Stiff vibrations are the harmonic ones above 1300 cm⁻¹, of the atoms around the reacting bonds alone. Bader's charges are left out where their basins were doubtful, and on a slab with covalent bonds between like atoms, where their signs can mislead. Löwdin's are on another scale, and are too positive by the electrons that their orbitals miss, as their mean shows. A slab's gap and edges are those of the whole thin slab at its k-points, surface states and underside included, so they aren't the material's own. Those points omit Γ, so they can overstate even the slab's gap, and serve only to compare states. Where a molecule has no bound empty level, its LUMO is a state of its box. The dipole is the whole cell's, and is positive where its positive end is on top.", "in_order": [{"state": "the surface before the step", "is": "a minimum", "energy_eV": 0.0, "lengths_Å": {"Cl160–H159": 3.92, "Ge12–H159": 1.53, "Ge11–H159": 3.38, "Ge11–Cl160": 2.19}, "stiff_vibrations_per_cm": [2073], "bonded_neighbours_Å": {"Ge11": "Cl160 2.19, Si27 2.38, Ge23 2.42, Ge12 2.48", "Ge12": "H159 1.53, Ge24 2.41, Ge28 2.42, Ge11 2.48", "H159": "Ge12 1.53", "Cl160": "Ge11 2.19"}, "loewdin_charges_e": {"Ge11": 0.29, "Ge12": 0.1, "H159": -0.01, "Cl160": -0.28, "mean of all atoms": 0.03}, "gap_eV": {"r²SCAN+rVV10": 1.86, "HSE06-D3(BJ)": 2.29}, "band_edges_from_the_vacuum_eV": {"r²SCAN+rVV10": {"highest_filled": -5.21, "lowest_empty": -3.35}, "HSE06-D3(BJ)": {"highest_filled": -5.42, "lowest_empty": -3.14}}, "dipole_e_Å": 0.02}, {"state": "the path's start", "is": "a minimum", "energy_eV": 0.0, "lengths_Å": {"Cl160–H159": 3.91, "Ge12–H159": 1.53, "Ge11–H159": 3.38, "Ge11–Cl160": 2.19}}, {"state": "the saddle", "is": "a saddle", "energy_eV": 1.82, "lengths_Å": {"Cl160–H159": 1.41, "Ge12–H159": 2.12, "Ge11–H159": 2.53, "Ge11–Cl160": 2.65}, "angles_deg": {"Ge12–H159–Cl160": 144, "Ge11–Cl160–H159": 70}, "imaginary_wavenumber_per_cm": 112, "stiff_vibrations_per_cm": [1439], "bonded_neighbours_Å": {"Ge11": "Si27 2.37, Ge23 2.40, Ge12 2.51, Cl160 2.65", "Ge12": "Ge24 2.46, Ge28 2.47, Ge11 2.51", "H159": "Cl160 1.41", "Cl160": "H159 1.41, Ge11 2.65"}, "loewdin_charges_e": {"Ge11": 0.23, "Ge12": -0.16, "H159": 0.2, "Cl160": -0.13, "mean of all atoms": 0.03}, "gap_eV": {"r²SCAN+rVV10": 1.61, "HSE06-D3(BJ)": 2.03}, "dipole_e_Å": 0.18}, {"state": "the path's end", "is": "a minimum", "energy_eV": 1.81, "lengths_Å": {"Cl160–H159": 1.32, "Ge12–H159": 2.53, "Ge11–H159": 2.71, "Ge11–Cl160": 2.85}, "stiff_vibrations_per_cm": [2406], "bonded_neighbours_Å": {"Ge11": "Si27 2.38, Ge23 2.40, Ge12 2.51", "Ge12": "Ge24 2.48, Ge28 2.49, Ge11 2.51", "H159": "Cl160 1.32", "Cl160": "H159 1.32"}, "loewdin_charges_e": {"Ge11": 0.21, "Ge12": -0.17, "H159": 0.25, "Cl160": -0.11, "mean of all atoms": 0.03}, "gap_eV": {"r²SCAN+rVV10": 1.44, "HSE06-D3(BJ)": 1.85}, "dipole_e_Å": 0.25}, {"state": "the surface after the step", "is": "a minimum", "bonded_neighbours_Å": {"Ge11": "Si27 2.46, Ge12 2.48, Ge23 2.50", "Ge12": "Ge24 2.40, Ge28 2.41, Ge11 2.48"}, "loewdin_charges_e": {"Ge11": -0.13, "Ge12": 0.22, "mean of all atoms": 0.03}, "gap_eV": {"r²SCAN+rVV10": 1.13, "HSE06-D3(BJ)": 1.54}, "band_edges_from_the_vacuum_eV": {"r²SCAN+rVV10": {"highest_filled": -5.02, "lowest_empty": -3.89}, "HSE06-D3(BJ)": {"highest_filled": -5.21, "lowest_empty": -3.67}}, "dipole_e_Å": 0.19}, {"state": "the leaving gas", "is": "a molecule of HCl", "lengths_Å": {"Cl160–H159": 1.28}, "stiff_vibrations_per_cm": [2971], "bonded_neighbours_Å": {"H159": "Cl160 1.28", "Cl160": "H159 1.28"}, "loewdin_charges_e": {"H159": 0.28, "Cl160": -0.19, "mean of all atoms": 0.05}, "homo_lumo_gap_eV": {"r²SCAN+rVV10": 7.77, "HSE06-D3(BJ)": 8.29}}]}, "structures": {"about": "Positions in Å of the reacting groups and the atoms that hold them, with the vacuum along +z. The slab is periodic in its plane, so two bonded atoms may be printed a cell apart. The minima and saddles are r²SCAN+rVV10's.", "the path's start": "Ge11 8.43 7.76 15.30; Ge12 10.91 7.72 15.37; Ge23 7.79 5.74 14.12; Ge24 11.48 5.74 14.11; Si27 7.83 9.68 14.02; Ge28 11.47 9.62 13.99; H159 11.46 7.80 16.80; Cl160 7.58 7.86 17.32", "the saddle": "Ge11 8.66 7.74 15.04; Ge12 11.09 7.73 15.66; Ge23 7.76 5.70 14.13; Ge24 11.49 5.82 14.16; Si27 7.82 9.70 14.00; Ge28 11.48 9.54 14.03; H159 9.77 7.89 17.31; Cl160 8.41 7.95 17.67", "the path's end": "Ge11 8.72 7.73 15.01; Ge12 11.12 7.74 15.72; Ge23 7.76 5.71 14.13; Ge24 11.48 5.84 14.17; Si27 7.83 9.69 14.00; Ge28 11.47 9.52 14.04; H159 9.45 7.93 17.61; Cl160 8.15 7.97 17.79"}, "run_times": ["relaxations with the learned potential PET-MAD and D3(BJ) (160 atoms): 45 s on 8 vCPUs (AMD EPYC).", "search for the step's paths with the learned potential PET-MAD and D3(BJ) (160 atoms): 3,124 s on 16 vCPUs (AMD EPYC).", "r²SCAN+rVV10 relaxation in our DFT code, with the learned potential PET-MAD choosing the steps, 4 runs (158 to 160 atoms): 84 to 124 s each on 16 vCPUs (AMD EPYC).", "r²SCAN+rVV10 single point in our DFT code, with a search for lower electronic states, 8 runs (158 to 160 atoms): 122 to 714 s each on 16 vCPUs (AMD EPYC).", "r²SCAN+rVV10 search for saddles and their ends in our DFT code, with the learned potential PET-MAD choosing the steps (160 atoms): 1,830 s on 16 vCPUs (Intel Xeon).", "r²SCAN+rVV10 relaxation of a molecule in our DFT code, with the learned potential PET-MAD choosing the steps (2 atoms): 26 s on 8 vCPUs (Intel Xeon).", "r²SCAN+rVV10 single point of a molecule in our DFT code, with a search for lower electronic states (2 atoms): 28 s on 8 vCPUs (Intel Xeon).", "rev-vdW-DF2 single point of a molecule in our DFT code, with a search for lower electronic states (2 atoms): 18 s on 8 vCPUs (Intel Xeon).", "RPBE single point of a molecule in our DFT code, with a search for lower electronic states (2 atoms): 10 s on 8 vCPUs (Intel Xeon).", "HSE06-D3(BJ) single point of a molecule in our DFT code, with a search for lower electronic states (2 atoms): 21 s on 8 vCPUs (Intel Xeon).", "rev-vdW-DF2 single point in our DFT code, with a search for lower electronic states (160 atoms): 132 s on 16 vCPUs (AMD EPYC).", "RPBE single point in our DFT code, with a search for lower electronic states (160 atoms): 155 s on 16 vCPUs (AMD EPYC).", "HSE06-D3(BJ) single point in our DFT code, with a search for lower electronic states (160 atoms): 46 s on one H200.", "rev-vdW-DF2 single points on 3 structures in our DFT code, with a search for lower electronic states (160 atoms): 428 s on 16 vCPUs (AMD EPYC).", "RPBE single points on 3 structures in our DFT code, with a search for lower electronic states (160 atoms): 419 s on 16 vCPUs (AMD EPYC).", "HSE06-D3(BJ) single points on 3 structures in our DFT code, with a search for lower electronic states (160 atoms): 104 s on one H200.", "r²SCAN+rVV10 force constants by finite differences in our DFT code, 4 runs (158 to 160 atoms): 492 to 1,218 s each on 16 vCPUs (AMD EPYC).", "r²SCAN+rVV10 force constants by finite differences in our DFT code (2 atoms): 45 s on 8 vCPUs (Intel Xeon).", "single points of a molecule or a capped cluster in HSE06-D3(BJ), ωB97M-V, r²SCAN+rVV10, in a triple-zeta basis, in our DFT code, 5 runs (2 to 23 atoms): 7 to 69 s each on 8 vCPUs (AMD EPYC, Intel Xeon)."]}